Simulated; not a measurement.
{"formula": "Ca3SnF2", "space_group": "Cmcm", "property": "Seebeck coefficient against doping and temperature", "of": {"carriers": "holes"}, "method": {"name": "Boltzmann equation at a constant relaxation time, on HSE06's bands with spin–orbit coupling, as our own script fitted them to its levels and r²SCAN's", "program": "The DFT code and BoltzTraP2 26.3.1", "known_error": "In our only tests with gaps over 1 eV in r²SCAN, on three oxides and TiCoSb, whose gaps reach 2.2 eV, it fell short of all 14 measured coefficients, typically by a third."}, "notes": ["BoltzTraP2 interpolated the bands from 306 k-points that symmetry leaves distinct, and misses further points near the edges by about 1 meV.", "Each mass is that of one parabolic band with as many holes and the same conductivity or Seebeck coefficient.", "While one sign of carrier conducts, the coefficient depends on how the relaxation time changes with energy, and not on its length. The second set of values has scattering in proportion to the density of states, which in doped crystals missed measurements by more, nearly always falling short, and sometimes had the wrong sign.", "The highest power factor is sought among the dopings of 10¹⁷ to 10²¹ per cm³ that give the coefficient the carriers' own sign, and leave the Fermi level within 0.5 eV of the gap.", "Doping only moves the Fermi level in the static crystal's bands, which is crude at 10²¹ per cm³. Phonon drag and polarons are left out, and whether the crystal can be so doped or so heated isn't calculated.", "The remaining notes are on the crystal's structure and ground state.", "The gap in r²SCAN is typically 20 to 30% too narrow, by our tests."], "caution": "Some of these results are doubtful; see the notes after them.", "values": {"net_doping_per_cm3": [1e+18, 1e+19, 1e+20, 1e+21], "seebeck_coefficient_microvolt_per_K": {"300 K": [582, 385, 201, 53], "600 K": [676, 478, 283, 108], "900 K": [715, 534, 338, 157]}, "seebeck_coefficient_with_scattering_by_density_of_states_microvolt_per_K": {"300 K": [484, 290, 123, 20], "600 K": [605, 407, 216, 58], "900 K": [637, 470, 275, 102]}, "seebeck_coefficient_by_axis_microvolt_per_K": {"a": {"300 K": [572, 375, 189, 30], "600 K": [651, 453, 256, 68], "900 K": [691, 498, 301, 113]}, "b": {"300 K": [594, 398, 212, 78], "600 K": [700, 502, 308, 137], "900 K": [744, 557, 360, 174]}, "c": {"300 K": [618, 422, 244, 90], "600 K": [732, 534, 339, 159], "900 K": [749, 588, 391, 201]}}, "conductivity_over_relaxation_time_1e18_per_ohm_m_s": {"300 K": [0.023, 0.22, 2.0, 13], "600 K": [0.015, 0.15, 1.4, 11], "900 K": [0.012, 0.11, 1.1, 9.2]}, "conductivity_over_relaxation_time_by_axis_1e18_per_ohm_m_s": {"a": {"300 K": [0.053, 0.52, 4.6, 24], "600 K": [0.031, 0.31, 2.9, 18], "900 K": [0.02, 0.2, 1.9, 14]}, "b": {"300 K": [0.0021, 0.02, 0.19, 1.4], "600 K": [0.0016, 0.016, 0.15, 1.3], "900 K": [0.0014, 0.014, 0.13, 1.2]}, "c": {"300 K": [0.013, 0.13, 1.3, 13], "600 K": [0.013, 0.13, 1.3, 13], "900 K": [0.013, 0.13, 1.3, 13]}}, "undoped_seebeck_coefficient_microvolt_per_K": {"900 K": -522}, "undoped_seebeck_coefficient_with_scattering_by_density_of_states_microvolt_per_K": {"900 K": -649}, "undoped_seebeck_coefficient_by_axis_microvolt_per_K": {"a": {"900 K": -68}, "b": {"900 K": -421}, "c": {"900 K": -705}}, "undoped_conductivity_over_relaxation_time_1e18_per_ohm_m_s": {"900 K": 0.0026}, "undoped_conductivity_over_relaxation_time_by_axis_1e18_per_ohm_m_s": {"a": {"900 K": 0.0022}, "b": {"900 K": 0.00024}, "c": {"900 K": 0.0055}}, "undoped_carriers_of_each_sign_per_cm3": {"900 K": 5.1e+16}, "fermi_level_below_the_valence_band_top_eV": {"300 K": [-0.11, -0.05, 0.02, 0.14], "600 K": [-0.29, -0.17, -0.05, 0.11], "900 K": [-0.49, -0.31, -0.13, 0.08]}, "conductivity_mass_in_electron_masses": {"300 K": [1.2, 1.3, 1.4, 2.2], "600 K": [1.9, 1.9, 1.9, 2.6], "900 K": [2.4, 2.5, 2.5, 3.1]}, "seebeck_mass_in_electron_masses": {"300 K": [2.0, 2.0, 2.1, 1.8], "600 K": [2.1, 2.1, 2.1, 2.0], "900 K": [2.1, 2.1, 2.1, 2.2]}, "highest_power_factor_over_relaxation_time_1e10_W_per_m_K2_s": {"300 K": 8.7, "600 K": 15, "900 K": 23}, "doping_at_that_power_factor_per_cm3": {"300 K": 2e+20, "600 K": 4e+20, "900 K": 9e+20}, "seebeck_coefficient_at_that_power_factor_microvolt_per_K": {"300 K": 160, "600 K": 175, "900 K": 167}, "gap_of_these_bands_eV": 1.39}, "structure": {"cell": {"a": 8.976, "b": 11.615, "c": 5.262}, "sites": [["Ca", "4c", 0, 0.1114, 0.25], ["Ca", "8g", 0.2013, 0.3865, 0.25], ["Sn", "4c", 0, 0.6959, 0.25], ["F", "8e", 0.1529, 0, 0]], "relaxed_in": "r²SCAN", "starting_structure": "a calculated one from the Alexandria database"}, "ground_state": {"method": "r²SCAN", "program": "dft", "energy_above_hull_meV_per_atom": 8, "magnetic_order": "none"}, "notes_on_the_results": {"notes": ["The bands are r²SCAN's, corrected by a fit to HSE06's own levels at 38 k-points. Near the edges the fit misses a point that is left out of it by about 6 meV, on average.", "The bands have a gap of 1.39 eV, against a gap of 1.21 eV in r²SCAN with spin–orbit coupling.", "Within 0.3 eV of their top, the valence bands have maxima at Γ (one valley), at Γ (one valley, 0.17 eV lower) and at a point near k = (0, 1, 0.14) (2 valleys, 0.28 eV lower). Here k is in the reciprocal axes of the conventional cell. Valleys with a barrier of under 15 meV between them count as one.", "The undoped crystal's own electrons and holes change the coefficient by 10 μV/K or more up to 10¹⁸ per cm³ at 900 K, and the second set's often at heavier doping and lower temperature too. Those values hang on the gap, and on giving electrons and holes the same relaxation time.", "The undoped values hang on the gap, and the coefficient above all on the assumption that electrons and holes have the same relaxation time. At 900 K they hold only for a perfect crystal, since a real one's defects can outnumber so few carriers. At 300 and 600 K the gap is too wide for the sums to give them.", "The values without an axis are for grains of all orientations side by side. It can conduct under 5% as well along b as it does at best, so the coefficient there is of little use, and a few carriers of the other sign can set it."]}, "run_times": {"this_property": ["r²SCAN+SOC single point with band energies, 7 runs (12 atoms, 45 k-points): from 7 s (bands at 8 k-points) to 37 s (bands at 75 k-points) on 16 vCPUs (AMD EPYC), summing to 2.9 min.", "Gaussian-process model of a hybrid's correction to the bands, 3 runs: 1 to 2 s each on 4 vCPUs (AMD EPYC), summing to 5 s.", "HSE06+SOC single point with band energies, 2 runs (12 atoms, 16 k-points, light settings): 74 s (bands at 18 k-points) and 91 s (bands at 12 k-points) on 16 vCPUs (Intel Xeon 6975P-C).", "BoltzTraP2, band interpolation and Boltzmann transport (12 atoms, 10 bands, 306 irreducible k-points): 6 s on 4 vCPUs (AMD EPYC).", "BoltzTraP2, band interpolation and search for valleys (12 atoms, 10 bands, 306 irreducible k-points): 3 s on 4 vCPUs (AMD EPYC).", "Together these used 92 vCPU-minutes."]}}